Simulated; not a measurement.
{"formula": "Li2Pt3B", "space_group": "P4_332", "property": "relaxed structure and ground state", "method": {"name": "r²SCAN+rVV10", "program": "dft", "spin_orbit_shift_from": {"band gap": "r²SCAN+rVV10+SOC", "formation energy": "r²SCAN+rVV10+SOC"}, "in_general": "The crystal is relaxed with density functional theory in a plane-wave PAW code, using r²SCAN+rVV10, with spin. That is r²SCAN, a meta-GGA functional, with the nonlocal rVV10 term for dispersion forces. DFT starts from a learned potential's guess (PET-MAD or PET-OMat) where that lies near the starting structure, and from the starting structure too where the guess goes far. A few collinear magnetic orders are tried wherever a moment survives, and the relaxation keeps the starting symmetry unless such an order lowers it. All this is at 0 K, for perfectly ordered crystals, without zero-point energy, spin–orbit coupling or a Hubbard U."}, "structure": {"cell": {"a": 6.767}, "sites": [["Li", "8c", 0.4463, 0.4463, 0.4463], ["Pt", "12d", 0.125, 0.6883, 0.5617], ["B", "4a", 0.125, 0.125, 0.125]], "relaxed_in": "r²SCAN+rVV10", "starting_structure": "a measured one from the Crystallography Open Database", "before_relaxation": {"space_group": "P4_332", "cell": {"a": 6.755}, "sites": [["Li", "8c", 0.457, 0.457, 0.457], ["Pt", "12d", 0.125, 0.6921, 0.5579], ["B", "4a", 0.125, 0.125, 0.125]]}}, "values": {"volume_Å3_per_atom": 12.91, "density_g_per_cm3": 13.07, "formation_energy_eV_per_atom": -0.564, "cohesive_energy_eV_per_atom": 5.22, "band_gap_eV": 0.0, "formation_energy_with_spin_orbit_eV_per_atom": -0.535, "band_gap_with_spin_orbit_eV": 0.0, "magnetic_order": "none"}, "measured": ["Measured at an unlisted temperature: a = 6.755 Å (Eibenstein and Jung, Journal of Solid State Chemistry, 1997; COD 1511225). The relaxed volume is 0.5% larger. In the measured cell, the relaxed fractional coordinates put every atom within 0.13 Å of its measured place. One Pt atom's 2 nearest Li in the measured crystal lie at a mean of 2.63 Å, and in the relaxed one the same atoms lie at a mean of 2.75 Å. Either the calculation or the measurement may be at fault, since published coordinates are often much less sure than the cell."], "notes_on_the_results": {"notes": ["Relaxed Li₂Pt₃B: space group P4_332, 24 atoms in the primitive cell, 12.91 Å³ per atom, 13.07 g/cm³", "Neighbours: Li has 3 Li at 2.58 Å and 9 Pt (3 at 2.75, 3 at 2.80 and 3 at 2.83 Å). Pt has 2 B at 2.15 Å (148° apart), 4 Pt at 2.75 Å and 6 Li (2 at 2.75, 2 at 2.80 and 2 at 2.83 Å). B has 6 Pt at 2.15 Å.", "Formation energy: −0.564 eV per atom, from bcc Li (space group Im-3m), fcc Pt (space group Fm-3m) and α-rhombohedral B (space group R-3m).", "Magnetism: no moments. No lower state came from starting with parallel spins.", "Band gap (r²SCAN+rVV10): none, so it is a metal. The density of states at the Fermi level, averaged over about 0.1 eV, is 0.31 per eV per atom.", "In r²SCAN+rVV10 it is a metal with spin–orbit coupling and without it. The coupling raises the density of states at the Fermi level by 0.05 per eV per atom, to 0.36.", "In r²SCAN+rVV10 the coupling raises the formation energy by 0.029 eV per atom, to −0.535."]}, "run_times": {"this_calculation": ["r²SCAN+rVV10 single point, 2 runs (24 atoms): 10 s (108 k-points, light settings) and 35 s (32 k-points, spin-polarised) on 4 vCPUs.", "r²SCAN+rVV10 single point, 3 runs (24 atoms): from 11 s (500 k-points) to 13 s (108 k-points, spin-polarised, light settings) on 16 vCPUs, summing to 36 s.", "r²SCAN+rVV10 relaxation (24 atoms, 128 k-points, 5 steps): 13 s on 16 vCPUs (AMD EPYC).", "r²SCAN+rVV10 single point with band energies (24 atoms, 128 k-points, bands at 48 k-points): 11 s on 16 vCPUs (AMD EPYC).", "r²SCAN+rVV10 single point with density of states (24 atoms, 54 k-points, 432-point k-mesh for the density of states): 8 s on 16 vCPUs (AMD EPYC).", "r²SCAN+rVV10+SOC single point with density of states (24 atoms, 54 k-points, 432-point k-mesh for the density of states): 27 s on 16 vCPUs (AMD EPYC).", "Together these used 28 vCPU-minutes."]}}